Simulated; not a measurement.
{"formula": "Pb2NpO5", "space_group": "Immm", "property": "orbital make-up of the electronic states", "method": {"name": "r²SCAN+U (U = 1 eV on Np), with Löwdin's projections of the states", "program": "dft", "known_error": "We haven't tested it with a U on an f shell, and without a U another choice of orbitals often changes a share by 10 to 60% of itself, and typically moves a centre by 0.1 eV, or by 0.3 for an early metal's d and 0.7 for a metal's p."}, "notes": ["The DFT code projects the states on free atoms' orbitals, made orthogonal by Löwdin's method, and our own script averages over energy, so counts and shares are approximate.", "A shell's centre is the mean energy of the middle 80% of its filled states, over all its element's atoms, and its marks are the means around their 10% and 90% points. Its count includes its share of the bonds, so a formally empty shell has one too.", "What a shell has below the lowest energy that is counted, as in the 2s bands of N, O and F, is left out, so its count can be short.", "Energies are from the valence-band top, and states are counted down to −12 eV, or −17 for Pb 6s. A shell may have gaps between its marks, so its centre is a mean and needn't be a level. Weight in a distant band can pull a mark far out, and the centre too.", "The U lowers the filled states of the shell that it acts on and raises the empty ones, so these figures depend on its size.", "In reality the 5f states of Np are much changed by spin–orbit coupling and by correlation, which are left out, so their figures are only a rough guide.", "The shares of the highest filled and the lowest empty state are means over any states that are degenerate with them. Those within 0.3 eV can differ, since a flatter band nearby can outweigh that state.", "The rest of the states lies in shells that aren't named, such as most elements' outer s, or in no orbital, as between the atoms. Most metals' empty p shells aren't projected on, so their neighbours' counts and shares take in part of that weight.", "The d shell of Np is wide enough to take in part of the neighbours' states, so its weight in the filled states can be too high.", "These states are calculated without spin–orbit coupling, which would split Pb 6p.", "The remaining notes are on the crystal's structure and ground state.", "The ground state's moments on neptunium are the spins alone, without the orbital moments that spin–orbit coupling brings. The real moments on neptunium, and their order, may be quite different, or they may vanish.", "With spin–orbit coupling a gap in r²SCAN+U is usually too narrow, so it needn't be nearer the real one than the gap without.", "r²SCAN+U can choose the wrong magnetic order, or give one to a crystal that really has none."], "caution": "The crystal's structure or ground state is in some doubt; see the notes after the results.", "structure": {"cell": {"a": 4.24, "b": 5.873, "c": 10.538}, "sites": [["Pb", "4i", 0, 0, 0.3289], ["Np", "2a", 0, 0, 0], ["O", "2b", 0, 0.5, 0.5], ["O", "8l", 0, 0.2354, 0.1433]], "relaxed_in": "r²SCAN+U (U = 1 eV on Np)", "starting_structure": "a calculated one from the Alexandria database"}, "values": {"filled_shells": {"Pb 6s": {"electrons_per_atom": 1.8, "centre_eV": -5.54, "lower_mark_eV": -7.4, "upper_mark_eV": -0.7}, "Pb 6p": {"electrons_per_atom": 0.9, "centre_eV": -3.11, "lower_mark_eV": -4.5, "upper_mark_eV": -1.3}, "Np 6d": {"electrons_per_atom": 1.7, "centre_eV": -3.66, "lower_mark_eV": -6.2, "upper_mark_eV": -2.0}, "Np 5f": {"electrons_per_atom": 3.5, "centre_eV": -1.62, "lower_mark_eV": -3.2, "upper_mark_eV": -0.6}, "O 2p": {"electrons_per_atom": 4.7, "centre_eV": -2.38, "lower_mark_eV": -4.5, "upper_mark_eV": -0.8}}, "shares_within_0.3_eV_of_the_valence_band_top_percent": {"O 2p": 68, "Pb 6s": 21, "Np 5f": 5, "Pb 6p": 2, "Np 6d": 1, "the rest": 3}, "shares_within_0.3_eV_of_the_conduction_band_bottom_percent": {"Np 5f": 86, "O 2p": 8, "Pb 6p": 3, "Np 6d": 1, "the rest": 2}, "shares_of_the_highest_filled_state_percent": {"O 2p": 71, "Pb 6s": 22, "Np 5f": 2, "Pb 6p": 2, "the rest": 2}, "shares_of_the_lowest_empty_state_percent": {"Np 5f": 91, "O 2p": 4, "Pb 6p": 4, "the rest": 1}}, "ground_state": {"method": "r²SCAN+U", "program": "dft", "energy_above_hull_meV_per_atom": 6, "magnetic_order": "antiferromagnetic"}, "notes_on_the_results": {"notes": ["The remaining notes are on the crystal's structure and ground state.", "The electrons with a U may settle in several states, and this is the lowest that a search found in this cell."]}, "run_times": {"this_property": ["r²SCAN+U single point with density of states (16 atoms, 100 k-points, 800-point k-mesh for the density of states, spin-polarised): 68 s on 16 vCPUs (Intel Xeon)."]}}